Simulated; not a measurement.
{"formula": "Co2MnO6", "space_group": "Cmce", "property": "effective masses", "method": {"name": "r²SCAN+U+rVV10 without spin–orbit coupling or phonons, as the bare bands' conductivity masses, averaged over each edge's carriers at 300 K", "program": "The DFT code and BoltzTraP2 26.3.1", "known_error": "We have no test on magnets, whose masses depend strongly on the functional and the U."}, "notes": ["The layers lie in the ab plane.", "A carrier's mass is the harmonic mean over directions.", "The distance to the next band is the least at one k-point, among the states within 0.1 eV of the edge.", "A density-of-states mass is that of one band with both spins which would hold as many carriers.", "The moments are held in their order, which a real crystal may have lost at 300 K. Another order, even of nearly the same energy, can halve or double a heavy mass.", "These masses can depend strongly on the U, and with the same U two codes differed by a quarter in one of our tests. Real carriers in such a crystal may hop as small polarons, which are left out.", "Coordinates of k are in the reciprocal axes of the conventional cell.", "The remaining notes are on the crystal's structure and ground state.", "In our tests on oxides, the gap in r²SCAN with a U missed measured ones by 0.5 eV on average, and was about as often too wide as too narrow.", "r²SCAN+U+rVV10 can choose the wrong magnetic order, or give one to a crystal that really has none."], "caution": "Some of these results are doubtful; see the notes after them.", "values": {"electron_mass_mₑ": 2.5, "electron_masses_by_direction_mₑ": {"along a": 1.7, "along b": 1.8, "along c": 30}, "electron_mass_within_layers_mₑ": 1.8, "electron_density_of_states_mass_mₑ": 4.0, "effective_density_of_conduction_states_at_300_K_per_cm3": 2e+20, "conduction_bottom_at": "near k = (0.96, 0.32, 0.04)", "distance_to_the_next_conduction_band_of_its_spin_eV": 0.0, "distance_to_the_conduction_bottom_of_the_other_spin_eV": 0.22, "hole_mass_mₑ": 1.9, "hole_masses_by_direction_mₑ": {"along b": 1.4, "along c": 1.4, "along a": 4.9}, "hole_mass_within_layers_mₑ": 2.2, "hole_density_of_states_mass_mₑ": 3.1, "effective_density_of_valence_states_at_300_K_per_cm3": 1.4e+20, "valence_top_at": "near k = (0.17, 0.4, 0)", "distance_to_the_next_valence_band_of_its_spin_eV": 0.0, "distance_to_the_valence_top_of_the_other_spin_eV": 0.09}, "structure": {"cell": {"a": 8.486, "b": 4.877, "c": 8.888}, "sites": [["Co", "8d", 0.3334, 0, 0], ["Mn", "4a", 0, 0, 0], ["O", "8f", 0, 0.1626, 0.3943], ["O", "16g", 0.1683, 0.1682, 0.1053]], "relaxed_in": "r²SCAN+U+rVV10 (U = 2.3 eV on Co and 1.7 eV on Mn)", "starting_structure": "a calculated one from the Materials Project"}, "ground_state": {"method": "r²SCAN+U+rVV10", "program": "dft", "energy_above_hull_meV_per_atom": 168, "magnetic_order": "ferrimagnetic", "kind_of_order_is_decided_in_this_method": false}, "notes_on_the_results": {"notes": ["HSE06 puts the valence top near k = (0, 0.4, 0), so the holes' masses may differ from these.", "The gap of these bands, 1.34 eV, is well under HSE06's, 2.30, but HSE06 can overstate the gaps of such compounds, so either may be the nearer.", "The remaining notes are on the crystal's structure and ground state.", "The magnetic order is undecided, since the lowest states are too close to rank with confidence.", "The gap depends on the order: in r²SCAN+U+rVV10 and on the same k-points, another state, with opposed spins and no net moment, has a gap that is 0.06 eV wider."]}, "run_times": {"this_property": ["r²SCAN+U+rVV10 single point with band energies, 7 runs (18 atoms, 240 k-points, spin-polarised): from 17 s (bands at 2 k-points) to 1.7 min (bands at 320 k-points) on 16 vCPUs (AMD EPYC), summing to 6.5 min.", "BoltzTraP2, band interpolation and Boltzmann transport (18 atoms, 10 bands, 581 irreducible k-points): 27 s on 4 vCPUs (Intel Xeon).", "Together these used 1.8 vCPU-hours."]}}